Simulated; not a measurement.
{"formula": "Rb3Pa2H2O5", "space_group": "I4/mmm", "property": "optical response and colour of a metal", "method": {"name": "r²SCAN", "program": "dft", "known_error": "In our tests on 21 metals, its reflectance near 633 nm missed the measured one by 4 percentage points in the median, but by 19 to 28 in copper, TiN and AuAl₂, and in an earlier test by 38 in VN."}, "notes": ["The spectrum is that of independent particles, without local fields or spin–orbit coupling. The free electrons' damping isn't calculated, but taken as 0.1 eV. The transitions between bands are smeared by 0.1 eV, and their lifetimes, which would smooth peaks and dips, are left out.", "A reflectance is a flat surface's at normal incidence, and the colour is that of its mirror reflection in daylight. They and ε are means over polarisations. The film is free-standing and has that mean ε, and the sunlight is AM1.5G. The sphere is far smaller than the wavelength, and a value for a range is a mean over photon energy.", "These are the figures of the magnetic order that is given, and can change much with that order. The plasma energy and colour can be far off if the moments are false. Correlation, which makes the electrons of a narrow f band heavier, is left out, so the real plasma energies are probably lower. r²SCAN misplaces the f levels of Pa, so the transitions from or to them are unreliable.", "The lowest plasmon is taken as the first energy at which ε₁ rises through zero with an ε₂ under 2, or under 5 if that zero is sharp.", "The remaining notes are on the crystal's structure and ground state.", "Few compounds of Pa have been made, so a missing competing phase is likelier than usual.", "A partly filled 5f shell has several states in r²SCAN, and a calculation can end in one that is up to 0.1 eV per atom above the lowest, with another gap and another ranking of the magnetic orders.", "r²SCAN can give a metal moments that are too large, or that the real one lacks, and can choose the wrong order."], "caution": "The crystal's structure or ground state is in some doubt; see the notes after the results.", "structure": {"cell": {"a": 4.392, "c": 23.981}, "sites": [["Rb", "2a", 0, 0, 0], ["Rb", "4e", 0, 0, 0.1856], ["Pa", "4e", 0, 0, 0.4084], ["O", "2b", 0, 0, 0.5], ["O", "8g", 0, 0.5, 0.0983], ["H", "4e", 0, 0, 0.31]], "relaxed_in": "r²SCAN", "starting_structure": "a calculated one from the Alexandria database"}, "values": {"unscreened_plasma_energy_of_free_electrons_eV": 0.27, "least_unscreened_plasma_energy_over_polarisations_eV": 0.03, "polarisation_of_plasmon_and_onset": "across c", "lowest_plasmon_eV": null, "interband_onset_eV": 4.74, "reflectance_percent": {"450 nm": 11, "550 nm": 11, "633 nm": 10, "650 nm": 10}, "permittivity_at_633_nm": {"ε1": 3.7, "ε2": 0.03}, "interband_ε2": {"0.5 eV": 0.0, "0.75 eV": 0.05, "1 eV": 0.09, "1.25 eV": 0.09, "1.5 eV": 0.05, "2 eV": 0.02, "3 eV": 0.03, "5 eV": 2.9}, "colour_CIELAB": {"L*": 39, "a*": 0, "b*": -2, "C*": 2}, "sunlight_absorbed_by_an_opaque_piece_percent": 90, "daylight_through_a_10_nm_film_percent": 97, "width_of_hyperbolic_range_eV": 0.0, "absorption_of_a_small_sphere_in_water_um2_per_um3": {"400 to 700 nm": 0.15, "700 to 1350 nm": 0.2}, "mean_interband_ε2_from_800_to_2500_nm": 0.07}, "ground_state": {"method": "r²SCAN", "program": "dft", "energy_above_hull_meV_per_atom": 40, "magnetic_order": "ferromagnetic", "kind_of_order_is_decided_in_this_method": false}, "notes_on_the_results": {"notes": ["The free electrons' plasma energy is 0.27 eV (0.3 across c and 0.0 along c). The plasmon is given for light polarised across c, where the crystal conducts best. That polarisation's ε₁ first rises through zero at 0.14 eV, but with an ε₂ of 2.6 that is too damped to count as a plasmon. With such a loss a zero counts only if its width is under a fifth of its energy, and this one's width is more than that energy, which depends on the assumed damping. That polarisation has no plasmon up to 22 eV.", "Up to 8 eV, the mean ε₂ of the transitions between bands has local peaks of 4.8 at 5.6 eV and 4.1 at 7.0 eV. For light polarised across c, the ε₂ of the transitions between bands first reaches 1 at 4.74 eV.", "Between 0.5 and 5 eV, a small sphere of it in water absorbs with its most prominent peak at 1.16 eV, where its cross-section for each volume is 0.34 μm² per μm³ and ε is 3.5 + 0.17i. By 5 eV that cross-section has risen further, to 15. The sphere's plasmon needs ε₁ near −3.5 and a small ε₂.", "The remaining notes are on the crystal's structure and ground state.", "The ground state's moments on protactinium are the spins alone, without the orbital moments that spin–orbit coupling brings. The real moments on protactinium, and their order, may be quite different, or they may vanish.", "The magnetic order is undecided, since the lowest states are too close to rank with confidence.", "r²SCAN puts the filled 5f levels of protactinium too high and the empty ones too low, which can close a gap, and then makes its magnetic order unreliable. Such salts are usually insulators, so the real crystal may well have a gap."]}, "run_times": {"this_property": ["r²SCAN single point with independent-particle optics (12 atoms, 512 k-points, 91 empty bands, k·p interpolation between the k-points, spin-polarised): 27 min on 16 vCPUs (Intel Xeon)."]}}